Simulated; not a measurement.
{"step": "ZrCl4* + AlI2* → AlClI2* + ZrCl3*", "face": "D0₂₃-ZrAl₃(110)", "about": "Part of a network of reactions for the thermal atomic layer deposition of ZrAl3 on itself. The slab was cut from the crystal at rev-vdW-DF2's lattice (a = 4.007, c = 17.296 Å), and is 8.6 Å thick, with its lowest 57% of atoms held and Al outermost. In rev-vdW-DF2 it had the lowest surface energy of 26 endings of 5 low-index faces that aren't polar, each in its smallest cell, at chemical potentials midway between those of the film's equilibria with its two neighbouring solids. In rev-vdW-DF2's tests of this slab with Cl, CO and an adatom, a finer k-mesh than the energies' moved an energy of adsorption by up to 0.03 eV (1.9%), a wider cell (where the site was the same) by 0.01 eV (0.7%), and more held layers by 0.05 eV (3.6%), where the percentages are of those energies' mean size. The film is taken to be this form of the crystal, though it may grow in another, or be amorphous.", "method": "Plane-wave PAW DFT in our DFT code. rev-vdW-DF2 made the structures and vibrations, from starts that learned potentials proposed, and r²SCAN+rVV10, optB88-vdW and RPBE are single points on those structures. optB88-vdW is close kin to rev-vdW-DF2, so their agreement shows little, and RPBE has no dispersion, so it binds large fragments too weakly. A star marks what is adsorbed. Each fragment is alone in its cell on a clean face, where a film that grows is crowded and rough. Energies are electronic, with no zero-point energy unless they say so. The slab is Al66Zr18, with its lowest 48 atoms held, in a cell of 1.47 nm² by 25 Å, with a dipole correction. Its k-mesh is 2×2 shifted for structures and 3×3 shifted for energies, which are extrapolated from a Gaussian smearing of 0.2 eV. Each energy had a search for lower electronic states. rev-vdW-DF2's also tested for a magnet, and the other methods have spin only where it found one. Wavenumbers are with the slab held still, so by the reduced mass the stretch of a bond to one of its atoms is too low, by up to about half where that atom is much the lighter. Reactants and products are each at their lowest found, and apart, from runs that aren't among those timed here. For a metal complex that any cycle doses, a whole silane, H2, O2, O3 and N2O, that is only among the forms in which it lands from the gas. Atoms count as bonded within 1.22 times the sum of their covalent radii plus 0.1 Å, and hollows of different stacking aren't told apart.", "search": "The learned potential PET-MAD began 18 scans and 40 guesses with the bonds half made, and refined the lowest, which it also tried at 24 other places. Another learned potential climbed from 32 copies of the lowest tops. DFT tried 2 of the lowest paths, and a lower one may exist. Moves between sites and conformers are taken to be faster than the step. One calculator jumped between all these structures, which is the likely cause of any warning on its trajectory's energy.", "known_errors": ["Against 15 barriers of small molecules on Ru, Rh, Ir and NiAl, derived from measurements (three are those of functionals that match molecular beams, one of them RPBE), the mean absolute error was 0.41 eV (46% of the mean size) in rev-vdW-DF2, 0.50 (55%) in r²SCAN+rVV10, 0.35 (39%) in optB88-vdW and 0.16 (18%) in RPBE. On average rev-vdW-DF2 put the 7 from the gas 0.56 eV (77%) too low, the 5 splittings on the surface 0.29 eV (31%) too low and the 3 recombinations 0.28 eV (22%) too high. In rev-vdW-DF2, 29 differences between them of over 0.2 eV (0.87 on average) were 58% off, and 86% had the right sign. So rev-vdW-DF2 missed our pass mark (0.2 eV and 25%, with differences under 50% off and 85% right in sign). RPBE met it. Trends between faces are barely tested. No measured case had a halogen, a precursor or a large ligand, or was on Mo or a silicide.", "In all 26 whole reactions that were checked against tabulated enthalpies (of metal halides, carbonyls and RuO₄), all four methods put the way from the gaseous precursor to the film too far uphill, by a mean 1.6 to 1.9 eV a molecule (47% to 57% of the mean size). Their spread doesn't show this error, and how it's shared among the steps is unknown.", "A random 162 steps were searched again on PET-MAD alone, about three times as hard and from another seed. In rev-vdW-DF2 its top was over 0.1 eV lower (about 14% of a typical barrier) in 24, and that much higher in 11. Only 10 of the lower ones were converged saddles that lead to the products, and those were at most 0.5 eV lower.", "As a test of the program alone, VASP made r²SCAN+rVV10 single points on the same structures for 1099 steps of smaller fragments without spin. Its barriers differed from our DFT code's by a mean 0.004 eV (0.6% of their mean size), and by at most 0.03."], "outcome": "The top is a saddle that was converged on DFT's forces, with a negative curvature along its mode. DFT relaxations from its two sides gave the structures before and after it. Those could stop at 0.05 eV/Å, so either may be a shelf and no true minimum.", "top_above_the_reactants_eV": {"rev-vdW-DF2": 1.13, "r²SCAN+rVV10": 1.22, "optB88-vdW": 1.1, "RPBE": 1.19, "range": "0.12 eV, 10% of their mean size (0.12 eV without RPBE)"}, "reaction_energy_eV": {"rev-vdW-DF2": 0.55, "r²SCAN+rVV10": 0.61, "optB88-vdW": 0.56, "RPBE": 0.52, "range": "0.09 eV, 16% of their mean size (0.06 eV without RPBE)", "signs": "agree"}, "rates": {"about": "By transition-state theory, at kT/h over the highest in free energy of the top and the two sides, with no tunnelling, diffusion or count of equivalent paths. Where two fragments meet, a constant is per site, and is to be multiplied by both coverages. The adsorbate's atoms vibrate harmonically on a rigid slab, with imaginary modes and those under 50 cm⁻¹ raised to that, which understates the entropy of what is loosely bound.", "°C": [200, 300, 400], "forward": {"rev-vdW-DF2_zero_point_change_to_the_top_eV": -0.02, "rev-vdW-DF2_prefactor_over_the_top_at_300_°C_per_s": "1.7e+13", "log10_rate_constant_per_s": {"rev-vdW-DF2": [1.4, 3.5, 4.9], "r²SCAN+rVV10": [0.4, 2.7, 4.3], "optB88-vdW": [1.7, 3.7, 5.2], "RPBE": [0.7, 2.9, 4.5], "range": [1.3, 1.0, 0.9], "range_without_RPBE": [1.3, 1.0, 0.9]}}, "backward": {"rev-vdW-DF2_zero_point_change_to_the_top_eV": -0.01, "rev-vdW-DF2_prefactor_over_the_top_at_300_°C_per_s": "6.3e+12", "log10_rate_constant_per_s": {"rev-vdW-DF2": [6.7, 7.8, 8.6], "r²SCAN+rVV10": [6.4, 7.5, 8.3], "optB88-vdW": [7.1, 8.1, 8.8], "RPBE": [5.8, 7.0, 7.9], "range": [1.3, 1.1, 0.9], "range_without_RPBE": [0.7, 0.6, 0.5]}}}, "in_rev-vdW-DF2": {"apart": {"ZrCl4*": "Zr to 4 Al and 1 Zr; Cl to 1 Al (×4)", "AlI2*": "Al to 4 Al and 1 Zr; I to 1 Al (×2)", "AlClI2*": "Al to 4 Al and 1 Zr; Cl to 1 Al; I to 1 Al (×2)", "ZrCl3*": "Zr to 4 Al and 1 Zr; Cl to 1 Al (×3)"}, "along_the_path": {"before": {"eV_against_the_top_on_the_structures_mesh": -0.7, "parting_Zr1–Cl3_Å": 2.55, "forming_Cl3–Al6_Å": 4.45, "bonded": "Zr to 5 Al; Cl to 1 Al (×4); Al to 4 Al and 1 Zr; I to 1 Al (×2)"}, "top": {"eV_against_the_top_on_the_structures_mesh": 0.0, "parting_Zr1–Cl3_Å": 3.46, "forming_Cl3–Al6_Å": 3.22, "bonded": "Zr to 5 Al and 1 Zr; Cl to 1 Al (×3); Al to 4 Al and 1 Zr; I to 1 Al (×2)"}, "after": {"eV_against_the_top_on_the_structures_mesh": -0.43, "parting_Zr1–Cl3_Å": 4.5, "forming_Cl3–Al6_Å": 2.34, "bonded": "Zr to 5 Al and 1 Zr; Cl to 1 Al (×3); Al to 4 Al and 1 Zr; I to 1 Al (×2)"}}, "at_the_top": {"bonds_to_the_slab_Å": {"Zr1–Al(s)": [2.82, 2.93, 3.09, 3.11, 3.39], "Zr1–Zr(s)": [3.8], "Cl3–Al(s)": [2.35], "Cl4–Al(s)": [2.39], "Cl5–Al(s)": [2.4], "Al6–Zr(s)": [2.71], "Al6–Al(s)": [2.9, 2.91, 3.04, 3.07], "I7–Al(s)": [2.87], "I8–Al(s)": [3.02]}, "own_bonds_Å": {"Zr1–Cl2": 2.37, "Zr1–Cl4": 2.55, "Zr1–Cl5": 2.58, "Al6–I7": 2.7, "Al6–I8": 2.62}, "bader_charge_e": -1.92, "bader_charges_e": {"Zr1": 1.59, "Cl2": -0.6, "Cl3": -0.82, "Cl4": -0.77, "Cl5": -0.78, "Al6": 0.8, "I7": -0.67, "I8": -0.68}, "work_function_eV": {"clean": 4.21, "with_it": 4.7}, "d_band_centre_of_the_bonded_atoms_when_clean_eV": 1.24, "largest_move_of_a_slab_atom_Å": 0.25, "wavenumbers_cm-1": "89i 30 32 38 45 49 58 61 68 69 81 97 106 116 131 144 151 181 208 246 264 274 313 354", "structure_Å": "Zr1 0.00 0.00 1.51; Cl2 -1.74 -0.47 3.05; Cl3 -0.26 -3.43 1.89; Cl4 0.21 2.36 2.45; Cl5 2.48 -0.20 2.21; Al6 -0.37 -6.58 1.29; I7 1.87 -6.49 2.77; I8 -2.52 -6.61 2.78; Zr(s) -1.62 -1.63 -1.51; Al(s) 0.40 0.35 -1.37; Al(s) -2.20 0.82 -0.05; Al(s) 0.09 -9.35 0.12; Al(s) 1.01 -2.24 -0.36; Al(s) 2.96 -0.21 -0.14; Al(s) -1.00 -4.18 -0.21; Zr(s) -0.39 -6.86 -1.42; Al(s) 2.15 -7.29 0.03; Al(s) -3.06 -6.29 -0.17"}}, "run_times": ["a search for a fragment's poses with the learned potential PET-MAD (89 atoms): 1,298 s on 16 vCPUs (Intel Xeon).", "a search for a step's saddles with the learned potential PET-MAD (92 atoms): 3,119 s on 16 vCPUs (Intel Xeon).", "rev-vdW-DF2 search for a saddle and its ends in our DFT code, with the learned potential PET-MAD choosing the steps (92 atoms): 2,298 s on 16 vCPUs (Intel Xeon).", "rev-vdW-DF2 relaxation of a slab in our DFT code (84 atoms): 34 s on 16 vCPUs (Intel Xeon).", "rev-vdW-DF2 single point on a slab in our DFT code, with a search for lower electronic states, 3 runs (84 to 92 atoms): 63 to 525 s each on 16 vCPUs (AMD EPYC, Intel Xeon).", "r²SCAN+rVV10 single point on a slab in our DFT code, with a search for lower electronic states, 2 runs (84 to 92 atoms): 99 to 113 s each on 16 vCPUs (AMD EPYC).", "optB88-vdW single point on a slab in our DFT code, with a search for lower electronic states, 2 runs (84 to 92 atoms): 35 to 56 s each on 16 vCPUs (AMD EPYC).", "RPBE single point on a slab in our DFT code, with a search for lower electronic states, 2 runs (84 to 92 atoms): 31 to 51 s each on 16 vCPUs (AMD EPYC, Intel Xeon).", "searches for saddles and their ends with a learned potential, and not DFT (92 atoms): 20 s on one shared H100.", "rev-vdW-DF2 force constants of an adsorbate by finite differences in our DFT code, 2 runs (92 atoms): 285 to 591 s each on 16 vCPUs (AMD EPYC, Intel Xeon)."]}